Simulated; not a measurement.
{"formula": "Y3RuAl3Sn2", "space_group": "P-62m", "property": "Mössbauer parameters", "of": {"nucleus": "99Ru"}, "method": {"name": "r²SCAN", "program": "dft", "known_error": "In our tests its isomer shifts missed 11 measured ones by 0.06 mm/s on average, of a range of 1.9."}, "notes": ["The parameters are for atoms at rest. Velocities are for the γ ray of 89.4 keV. The coupling is eQVzz, for the excited level's tabulated quadrupole moment Q of +231 mb (Stone, IAEA, INDC(NDS)-0833, 2021).", "The isomer shift is against Ru metal, from the density at the nucleus by a straight line that is fitted to the measured shifts of 11 sites. Four of those are complex ions, which we calculated in salts of our own choice. We haven't compared this nucleus's calculated couplings with measured ones.", "Spin–orbit coupling is left out, which can move the gradients at and beside Sn. In our tests it moved some heavy elements' by next to nothing, and Bi's in Bi₂Se₃ by over half."], "values": {"sites": {"Ru": {"isomer_shift_mm_per_s": -0.22, "quadrupole_coupling_mm_per_s": 0.01, "Vzz_1e21_V_per_m2": 0.084, "asymmetry": 0, "Vzz_axis": "along c"}}}, "structure": {"cell": {"a": 7.233, "c": 4.362}, "sites": [["Y", "3f", 0.3967, 0, 0], ["Ru", "1a", 0, 0, 0], ["Al", "3g", 0.7843, 0, 0.5], ["Sn", "2d", "1/3", "2/3", 0.5]], "relaxed_in": "r²SCAN", "starting_structure": "a calculated one from the Alexandria database"}, "ground_state": {"method": "r²SCAN", "program": "dft", "energy_above_hull_meV_per_atom": 51, "magnetic_order": "none"}, "notes_on_the_results": {"notes": ["By Löwdin's projections, Ru's d orbitals hold 7.55 electrons, and dxy + dx²−y² − (dxz + dyz)/2 − dz² is +0.15, with z along the axis of Vzz. These counts move charge from anions to cations, so they compare only between sites with like neighbours, and to about 0.03 electron. A positive imbalance makes Vzz more positive, but uneven p orbitals, which aren't counted, often outweigh it."]}, "run_times": {"this_property": ["r²SCAN single point with electric field gradients (9 atoms, 2,736 k-points): 16 s on 16 vCPUs (AMD EPYC).", "r²SCAN single point with electric field gradients (9 atoms, 1,215 k-points): 28 s on 4 vCPUs (AMD EPYC).", "r²SCAN single point (9 atoms, 588 k-points): 25 s on 4 vCPUs (AMD EPYC).", "Together these used 7.8 vCPU-minutes."]}}